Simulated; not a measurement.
{"formula": "Ti3Nb3Au", "space_group": "P-1", "property": "Mössbauer parameters", "of": {"nucleus": "197Au"}, "method": {"name": "r²SCAN", "program": "dft", "known_error": "Those of linear gold(I) were 11 to 38% too small, and those of square-planar gold(III) up to 1.9 mm/s off, most of all where the measured one is near zero. These runs use the DFT code's usual PAW data, as the ground state did."}, "notes": ["The hyperfine field rests on the calculated magnetic order, leaves out its orbital and dipolar parts, which can be as large, and isn't given as a value. It has hardly been tested at this nucleus, and may be several times off.", "Spin–orbit coupling is left out, which can move the gradients at and beside Au. In our tests it moved some heavy elements' by next to nothing, and Bi's in Bi₂Se₃ by over half.", "The gradients are those of the magnetic state, whose order, uneven filling of the orbitals or slight distortion can give a site a gradient or an asymmetry that the structure's symmetry forbids.", "The line was fitted to shifts from −1.47 to +2.45 mm/s, so one outside that range may be further off."], "caution": "The crystal's structure or ground state is in some doubt; see the notes after the results.", "structure": {"cell": {"a": 5.594, "b": 7.075, "c": 7.122, "alpha": 117.54, "beta": 97.12, "gamma": 98.12}, "sites": [["Ti", "2i", 0.0468, 0.4329, 0.2814], ["Ti", "2i", 0.2418, 0.0034, 0.9956], ["Ti", "2i", 0.3884, 0.7208, 0.1427], ["Nb", "2i", 0.0929, 0.2779, 0.8535], ["Nb", "2i", 0.1747, 0.1392, 0.424], ["Nb", "2i", 0.3188, 0.8617, 0.5738], ["Au", "2i", 0.4598, 0.5765, 0.7304]], "relaxed_in": "r²SCAN", "starting_structure": "a calculated one from the Alexandria database"}, "values": {"sites": {"Au": {"isomer_shift_mm_per_s": null, "quadrupole_splitting_mm_per_s": 1.18, "Vzz_1e21_V_per_m2": 11.0, "asymmetry": 0.27, "Vzz_axis": "towards a neighbouring Ti", "contact_hyperfine_field_T": null}}}, "ground_state": {"method": "r²SCAN", "program": "dft", "energy_above_hull_meV_per_atom": 104, "magnetic_order": "ferromagnetic", "kind_of_order_is_decided_in_this_method": false}, "notes_on_the_results": {"notes": ["The parameters are for atoms at rest. Velocities are for the γ ray of 77.3 keV. The splitting has the sign of eQVzz, for the ground level's tabulated quadrupole moment Q of +547 mb (Stone, IAEA, INDC(NDS)-0833, 2021).", "At Au the isomer shift comes out as +4.88 mm/s.", "At Au the calculation gives a contact hyperfine field of −8.2 T, counted as positive along the crystal's net spin moment.", "By Löwdin's projections in the DFT code, Au's d orbitals hold 9.47 electrons, and dxy + dx²−y² − (dxz + dyz)/2 − dz² is −0.02, with z along the axis of Vzz. These counts move charge from anions to cations, so they compare only between sites with like neighbours, and to about 0.03 electron. A positive imbalance makes Vzz more positive, but uneven p orbitals, which aren't counted, often outweigh it.", "The isomer shift is against a source in Pt, from the density at the nucleus by a straight line that is fitted to the measured shifts of 12 sites. It misses those by nearly a fifth of their range, so the shift isn't given as a value.", "The remaining notes are on the crystal's structure and ground state.", "The magnetic order is undecided, since the lowest states are too close to rank with confidence. DFT often gives a metal weak moments that the real one lacks, so this one's may not be real."]}, "run_times": {"this_property": ["r²SCAN single point with electric field gradients (14 atoms, 864 k-points, spin-polarised): 9.4 min on 16 vCPUs (Intel Xeon).", "r²SCAN single point with electric field gradients on a coarser k-mesh as a check (14 atoms, 378 k-points, spin-polarised): 3.2 min on 16 vCPUs (Intel Xeon).", "r²SCAN single point (14 atoms, 480 k-points, spin-polarised): 6.2 min on 16 vCPUs (Intel Xeon).", "Together these used 5.0 vCPU-hours."]}}